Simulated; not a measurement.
{"formula": "C20H22N8Pd", "space_group": "P-1", "property": "spin–orbit splittings at the band edges", "method": {"name": "r²SCAN with spin–orbit coupling", "program": "dft", "known_error": "In our tests on 11 semiconductors with no atom heavier than tellurium, r²SCAN's split-off energies were typically 5% under the measured ones (in Carrier and Wei, arXiv:cond-mat/0403409), while its gaps are usually too narrow, and its spin splittings have had only one test against measurement (Sakano et al., arXiv:1205.3005)."}, "notes": ["The bands, and so the gap, were made self-consistent with spin–orbit coupling, with no atom moved.", "The crystal has an inversion, which with time reversal keeps every level twofold, so no band's spins are split.", "Coordinates of k are in the reciprocal axes of the conventional cell.", "The remaining notes are on the crystal's structure and ground state.", "In a crystal of molecules, the gap in r²SCAN+rVV10 was typically 35 to 45% narrower than by G₀W₀ in our tests."], "values": {"r²SCAN_gap_without_the_coupling_eV": 2.33, "r²SCAN_gap_with_the_coupling_eV": 2.31, "valence_top_at": "near k = (0.5, 0.04, 0.54)", "conduction_bottom_at": "zone-boundary point k = (0.5, 0, 0)", "valence_spin_splitting_meV": 0, "valence_spin_splitting_coefficient_α_eV_Å": 0, "conduction_spin_splitting_meV": 0, "conduction_spin_splitting_coefficient_α_eV_Å": 0}, "structure": {"cell": {"a": 5.494, "b": 8.287, "c": 10.631, "alpha": 88.56, "beta": 78.82, "gamma": 75.45}, "sites": [["Pd", "1a", 0, 0, 0], ["C", "2i", 0.0063, 0.4078, 0.7404], ["C", "2i", 0.0426, 0.7339, 0.199], ["C", "2i", 0.1647, 0.4894, 0.7863], ["C", "2i", 0.2153, 0.285, 0.9478], ["C", "2i", 0.2722, 0.427, 0.8905], ["C", "2i", 0.3039, 0.2089, 0.0594], ["C", "2i", 0.3218, 0.7536, 0.4779], ["C", "2i", 0.3866, 0.8859, 0.6761], ["C", "2i", 0.4638, 0.128, 0.2198], ["C", "2i", 0.4945, 0.2454, 0.432], ["N", "2i", 0.0591, 0.2066, 0.9025], ["N", "2i", 0.2241, 0.0733, 0.1018], ["N", "2i", 0.3255, 0.0198, 0.205], ["N", "2i", 0.4554, 0.2487, 0.1314], ["H", "2i", 0.0822, 0.5464, 0.3404], ["H", "2i", 0.1652, 0.8032, 0.2299], ["H", "2i", 0.1508, 0.7176, 0.5288], ["H", "2i", 0.2028, 0.6024, 0.743], ["H", "2i", 0.1929, 0.8754, 0.718], ["H", "2i", 0.2584, 0.8767, 0.4385], ["H", "2i", 0.3157, 0.2213, 0.485], ["H", "2i", 0.3659, 1.0106, 0.6367], ["H", "2i", 0.3945, 0.4901, 0.9276], ["H", "2i", 0.412, 0.6666, 0.397], ["H", "2i", 0.4415, 0.3684, 0.3901]], "relaxed_in": "r²SCAN+rVV10", "starting_structure": "a measured one from the Crystallography Open Database"}, "ground_state": {"method": "r²SCAN+rVV10", "program": "dft", "energy_above_hull_meV_per_atom": 176, "magnetic_order": "none"}, "notes_on_the_results": {"notes": ["Without the coupling, neither edge is a threefold level that lies clear of the other bands, so no split-off energy is given.", "The remaining notes are on the crystal's structure and ground state.", "Its volume ends 5% smaller than in the measured structure from which it began. The calculation leaves out thermal and zero-point expansion."]}, "run_times": {"this_property": ["r²SCAN single point, 2 runs (51 atoms): 6 s (24 k-points) and 17 s (105 k-points) on 16 vCPUs (AMD EPYC).", "r²SCAN single point with band energies, 3 runs (51 atoms, 24 k-points): from 8 s (bands at 15 k-points) to 24 s (bands at 109 k-points) on 16 vCPUs (AMD EPYC), summing to 46 s.", "r²SCAN+SOC single point with band energies (51 atoms, 24 k-points, with a search for the band edges over many further k-points): 21 s on 16 vCPUs (AMD EPYC).", "Together these used 24 vCPU-minutes."]}}